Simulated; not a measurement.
{"formula": "NaCa2BiCl8", "space_group": "P2/m", "property": "band gap", "method": {"name": "HSE06, without phonons or spin–orbit coupling, but for the values that name the coupling", "program": "dft", "known_error": "In our tests on 56 compounds of Tl, Pb or Bi, HSE06 without spin–orbit coupling missed the measured gap by 0.5 eV on average, and was usually too wide."}, "notes": ["The change that spin–orbit coupling makes to the gap is from HSE06 made self-consistent with it.", "In our tests on 16 gaps under 4 eV, HSE06 with the coupling was 0.2 eV narrower than measured on average, and it can be 1 eV narrower in an ionic crystal.", "Coordinates of k are in the reciprocal axes of the conventional cell."], "structure": {"cell": {"a": 6.156, "b": 8.268, "c": 6.482, "beta": 90.34}, "sites": [["Na", "1a", 0, 0, 0], ["Ca", "2l", 0.5, 0.2394, 0.5], ["Bi", "1b", 0, 0.5, 0], ["Cl", "2m", 0.2623, 0, 0.3394], ["Cl", "2n", 0.2581, 0.5, 0.3477], ["Cl", "4o", 0.2429, 0.2577, 0.843]], "relaxed_in": "r²SCAN+rVV10", "starting_structure": "a calculated one from the Alexandria database"}, "values": {"band_gap_eV": 4.64, "gap_type": "direct", "valence_top_at": "zone-boundary point k = (0.5, 0.5, 0)", "conduction_bottom_at": "zone-boundary point k = (0.5, 0.5, 0)", "least_direct_gap_eV": 4.64, "band_gap_with_spin_orbit_eV": 3.63, "gap_type_with_spin_orbit": "indirect", "least_direct_gap_with_spin_orbit_eV": 3.69}, "ground_state": {"method": "r²SCAN+rVV10", "program": "dft", "energy_above_hull_meV_per_atom": 19, "band_gap_eV": 4.07, "band_gap_with_spin_orbit_eV": 3.09, "magnetic_order": "none"}, "run_times": {"this_property": ["HSE06 single point with band energies, 2 runs (12 atoms): 15 s (12 k-points, bands at 2 k-points) and 29 s (3×3×3 k-mesh, bands at 8 k-points) on 16 vCPUs (Intel Xeon).", "HSE06+SOC single point with band energies (12 atoms, 12 k-points, bands at 2 k-points): 49 s on 16 vCPUs (Intel Xeon).", "Together these used 25 vCPU-minutes."]}}